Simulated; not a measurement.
{"formula": "GeTa2O6", "space_group": "Cc", "property": "refractive index and optical absorption", "method": {"name": "r²SCAN by independent particles, moved to HSE06's gap, without excitons, local fields, phonons or spin–orbit coupling", "program": "dft", "known_error": "In our tests on 54 crystals with direct gaps over 1.2 eV, it missed the refractive index measured below the gap by 3% on average, while Abbe numbers were about a quarter too high, and absorption near the edge was often only half the measured."}, "notes": ["The onsets share the error of HSE06's gap. In our tests on 25 oxides of early transition metals to which it gave 2 to 4 eV, HSE06 missed the measured gap, mostly an edge of absorption, by 0.4 eV on average, and was usually too wide.", "Coordinates of k are in the reciprocal axes of the conventional cell.", "The remaining notes are on the crystal's structure and ground state.", "The gap in r²SCAN is typically 20 to 30% too narrow, by our tests."], "caution": "Some of these results are doubtful; see the notes after them.", "values": {"refractive_index_at_long_wavelengths": 2.24, "electronic_permittivity": 5.02, "refractive_index_at_589_nm": 2.33, "refractive_index_at_589_nm_by_polarisation": {"at 41° from c": 2.28, "along b": 2.3, "at 41° from a": 2.4}, "birefringence_at_long_wavelengths": 0.095, "birefringence_at_589_nm": 0.12, "abbe_number": 18, "onset_of_direct_absorption_at_1_per_μm_eV": 3.37, "onset_above_band_gap_eV": 0.04, "onset_of_direct_absorption_at_10_per_μm_eV": 3.75, "direct_absorption_at_589_nm_per_μm": 0, "efficiency_of_an_ideal_solar_cell_0.5_μm_thick_by_direct_absorption_percent": 1.8}, "structure": {"cell": {"a": 16.899, "b": 4.856, "c": 5.547, "beta": 90.03}, "sites": [["Ge", "4a", 0, 0.1913, 0], ["Ta", "4a", 0.1637, 0.2474, 0.3717], ["Ta", "4a", 0.3269, 0.2544, 0.034], ["O", "4a", 0.0618, 0.0776, 0.299], ["O", "4a", 0.1348, 0.4577, 0.6353], ["O", "4a", 0.2104, 0.0628, 0.0494], ["O", "4a", 0.2739, 0.4359, 0.3448], ["O", "4a", 0.3503, 0.0441, 0.7606], ["O", "4a", 0.4235, 0.4245, 0.0806]], "relaxed_in": "r²SCAN", "starting_structure": "a guess, made by putting other elements into another crystal's structure, and relaxing or resizing it with learned potentials"}, "ground_state": {"method": "r²SCAN", "program": "dft", "energy_above_hull_meV_per_atom": 18, "magnetic_order": "none"}, "notes_on_the_results": {"notes": ["Every transition is moved up by 0.67 eV, which makes the least direct gap 3.35 eV, as in HSE06. The band gap in HSE06 is 3.33 eV, and without phonons nothing is absorbed between the two.", "The transition across r²SCAN's least direct gap, at a point near k = (1, 0.18, 0), is weak: its Kane energy 2|p|²/m is 0.03 eV, as a mean over polarisations. The first transition at that point whose mean Kane energy is 1 eV or more lies 1.92 eV higher.", "Some polarisation reaches 1 per μm at 3.35 eV, and at 3.59 eV all of them do, a spread of 0.24 eV.", "Up to 10 eV, the mean ε₂, smoothed, has peaks of 2.1 at 4.6 eV and 6.8 at 6.8 eV.", "Spin–orbit coupling, which is left out, narrows the least direct gap by 0.07 eV, and may move the onsets by as much."]}, "run_times": {"this_property": ["HSE06 single point with band energies (18 atoms, 36 k-points, bands at 4 k-points): 96 s on 16 vCPUs (Intel Xeon).", "r²SCAN single point with independent-particle optics, 2 runs (18 atoms, 72 k-points): 21 s (1 k-point for the optics, 48 empty bands) and 5.1 min (71 empty bands) on 4 vCPUs (AMD EPYC).", "Together these used 48 vCPU-minutes."]}}